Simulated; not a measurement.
{"formula": "Sc4ZnSnN2", "space_group": "P-6m2", "property": "Bader charges", "method": {"name": "r²SCAN, with Bader's analysis of the density", "program": "our DFT code", "known_error": "In our tests on over 100 crystals, our DFT code's and VASP's mean charges of an element differed by 0.01 e in the median, and by about 0.3 e at most, in perchlorates, where our DFT code's match a calculation with all the electrons."}, "notes": ["A Bader charge is not an oxidation state: in a salt it's usually smaller, and in an alloy it also counts how the atoms share the space.", "Our own script averages the atoms' charges, and gives any maximum of the density on a bond between two like atoms of a non-metal or metalloid to those atoms.", "Electrons between the atoms, as in an electride, count as an atom's unless the density has a maximum there.", "The values leave out spin–orbit coupling."], "structure": {"cell": {"a": 3.261, "c": 14.204}, "sites": [["Sc", "2g", 0, 0, 0.328], ["Sc", "2h", "1/3", "2/3", 0.1574], ["Zn", "1a", 0, 0, 0], ["Sn", "1d", "1/3", "2/3", 0.5], ["N", "2i", "2/3", "1/3", 0.2475]], "relaxed_in": "r²SCAN", "starting_structure": "a calculated one from the Open Quantum Materials Database"}, "values": {"mean_charges_e": {"Sc": 1.6, "Zn": -1.3, "Sn": -1.11, "N": -2.0}, "mean_basin_volumes_Å3": {"Sc": 10.8, "Zn": 27.2, "Sn": 30.4, "N": 14.9}}, "ground_state": {"method": "r²SCAN", "program": "our DFT code", "energy_above_hull_meV_per_atom": 137, "magnetic_order": "none"}, "run_times": {"this_property": ["Our DFT code, r²SCAN single point with Bader charges (8 atoms, 900 k-points, spin-polarised): 2.3 min on 4 vCPUs (Intel Xeon)."]}}